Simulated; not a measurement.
{"formula": "Ti3Ni2Pd3", "space_group": "Immm", "property": "altermagnetism and spin splitting", "method": {"name": "r²SCAN", "program": "dft", "known_error": "Its classing of a given order agreed with a second analysis for all 137 antiferromagnets in our tests, so it is as sure as the calculated order and structure."}, "notes": ["The remaining notes are on the crystal's structure and ground state.", "r²SCAN can give a metal moments that are too large, or that the real one lacks, and can choose the wrong order."], "caution": "The crystal's structure or ground state is in some doubt; see the notes after the results.", "values": {"is_altermagnet": false, "largest_spin_moment_within_a_sphere_μB": 0.71}, "structure": {"cell": {"a": 3.689, "b": 3.871, "c": 15.767}, "sites": [["Ti", "2a", 0, 0, 0], ["Ti", "4j", 0.5, 0, 0.3569], ["Ni", "4i", 0, 0, 0.2509], ["Pd", "2c", 0.5, 0.5, 0], ["Pd", "4j", 0.5, 0, 0.1288]], "relaxed_in": "r²SCAN", "starting_structure": "a calculated one from the Alexandria database"}, "ground_state": {"method": "r²SCAN", "program": "dft", "energy_above_hull_meV_per_atom": 61, "magnetic_order": "antiferromagnetic", "kind_of_order_is_decided_in_this_method": false}, "notes_on_the_results": {"notes": ["In the calculated order, spins are opposed in all of the Ti1–Ti1 pairs at 3.69 Å and in none at 3.87 Å. An element's sites are numbered as they come in the structure. The real crystal's pattern can be another.", "It isn't an altermagnet, since a translation takes one spin's atoms to the other's, which makes the two spins' bands the same at every k-point. None of the orders that were searched is one.", "The remaining notes are on the crystal's structure and ground state.", "The magnetic order is undecided, since the lowest states are too close to rank with confidence."]}}